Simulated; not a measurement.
{"formula": "K2PbCd2Te4", "space_group": "C2/m", "property": "relaxed structure and formation energy", "method": {"name": "r²SCAN+rVV10", "program": "dft"}, "notes": ["A learned potential took the relaxation's first steps, and DFT finished it. No distortion of lower symmetry was looked for, except any that an order of spins or orbitals brings, so the crystal may be unstable against one.", "The values with spin–orbit coupling rest on a further run, with no atom moved. All the others leave it out. In our tests on four compounds of Pb, formation energies lay 0.12 eV per atom below measured enthalpies on average without the coupling, and 0.03 below with it.", "The hull is built from a list of measured and predicted phases of these elements, in the same method. Most of those were relaxed by a learned potential and then loosely by DFT, which in a few left the potential's cell as it was.", "Without spin–orbit coupling, which lowers free atoms of Tl, Pb, Bi and Po, the cohesive energy is too high.", "A label such as Te1 counts that element's sites, in the structure's order.", "The formation energy is relative to bcc K, fcc Pb, hcp Cd and trigonal Te.", "Our list of phases has no other structure of this formula, so none was compared.", "With spin–orbit coupling a gap in r²SCAN+rVV10 is usually too narrow, so it needn't be nearer the real one than the gap without."], "caution": "Some of these results are doubtful; see the notes after them.", "values": {"formation_energy_eV_per_atom": -0.79, "energy_above_hull_meV_per_atom": 6, "cohesive_energy_eV_per_atom": 2.75, "band_gap_eV": 1.4, "gap_is_direct": false, "least_direct_gap_eV": 1.71, "density_g_per_cm3": 5.41, "volume_Å3_per_atom": 34.81, "magnetic_order": "none", "formation_energy_with_spin_orbit_eV_per_atom": -0.763, "band_gap_with_spin_orbit_eV": 1.26, "least_direct_gap_with_spin_orbit_eV": 1.44, "dimensions_of_bonding": 3, "is_polar": false, "nearest_neighbours_Å": {"Cd–Te": 2.76, "Pb–Te": 3.25, "K–Te": 3.61}, "neighbours": {"K": "7 Te at 3.61 to 3.74 Å", "Pb": "6 Te (4 at 3.25 and 2 at 3.37 Å) and 4 Cd at 3.76 Å [PbTe₆ octahedron]", "Cd": "4 Te (1 at 2.76, 2 at 2.88 and 1 at 2.98 Å), 2 Cd at 3.46 Å and 2 Pb at 3.76 Å [CdTe₄ tetrahedron, angles 105 to 115°]", "Te1": "3 Cd (2 at 2.88 and 1 at 2.98 Å), 1 Pb at 3.37 Å and 3 K (2 at 3.71 and 1 at 3.74 Å)", "Te2": "1 Cd at 2.76 Å, 2 Pb at 3.25 Å and 4 K (2 at 3.61 and 2 at 3.67 Å)"}, "lowest_mixture_of_other_formulas": [{"formula": "K2Cd3Te4", "space_group": "Pnma", "share_of_atoms": 0.5, "formation_energy_eV_per_atom": -0.804, "structure_is_from": "the Materials Project"}, {"formula": "K2CdTe2", "space_group": "Ibam", "share_of_atoms": 0.278, "formation_energy_eV_per_atom": -1.025, "structure_is_by_analogy": true}, {"formula": "PbTe", "space_group": "Fm-3m", "share_of_atoms": 0.222, "formation_energy_eV_per_atom": -0.489, "structure_is_from": "the Materials Project"}], "energy_above_that_mixture_meV_per_atom": 6}, "structure": {"cell": {"a": 17.053, "b": 4.585, "c": 8.538, "beta": 110.17}, "sites": [["K", "4i", 0.1241, 0, 0.5519], ["Pb", "2a", 0, 0, 0], ["Cd", "4i", 0.3285, 0, 0.0171], ["Te", "4i", 0.2081, 0, 0.2008], ["Te", "4i", 0.4854, 0, 0.2584]], "relaxed_in": "r²SCAN+rVV10", "before_relaxation": {"source": "a calculated one from the Alexandria database", "space_group": "C2/m", "cell": {"a": 17.342, "b": 4.653, "c": 8.648, "beta": 109.75}, "sites": [["K", "4i", 0.1237, 0, 0.5524], ["Pb", "2a", 0, 0, 0], ["Cd", "4i", 0.3291, 0, 0.0182], ["Te", "4i", 0.2067, 0, 0.1972], ["Te", "4i", 0.4846, 0, 0.2577]]}}, "notes_on_the_results": {"notes": ["Through its 6 Te, Pb shares edges with 2 Pb and 4 Cd, and corners with 2 Cd. Through its 4 Te, Cd shares edges with 2 Pb and 2 Cd, and corners with 1 Pb and 2 Cd (Cd–Te–Cd 105°). That count leaves out K.", "No moments survive from a start with parallel spins.", "The band gap is indirect, from a point near k = (0.03, 0.16, −0.5) to a point near k = (0.19, 0, −0.04). The least direct gap lies at a point near k = (0.01, 0.12, −0.49). Here k is in the reciprocal axes of the conventional cell.", "Spin–orbit coupling narrows the gap in r²SCAN+rVV10 little, if at all. In our tests on such compounds of Pb, Bi or Po, that gap was typically 20 to 30% narrower than HSE06's, which may itself be too wide."], "on_the_method": {"known_error": "On compounds with a large volume per atom in our tests, it missed measured formation enthalpies by 0.06 eV per atom and volumes by 1.7% on average. Its competing phases and elements may have used any of our builds. Put on one zero, their energies agreed within 0.13 meV per atom in nine of ten, but about one magnetic run in fifty ended in another state."}}, "run_times": {"relaxation_and_ground_state": ["The learned potential PET-MAD, first guess at the structure, which DFT may not use (9 atoms): 13 s on 4 vCPUs (AMD EPYC).", "r²SCAN+rVV10 single point, 3 runs (9 atoms): from 11 s (24 k-points) to 34 s (135 k-points) on 4 vCPUs (Intel Xeon), summing to 75 s.", "r²SCAN+rVV10 relaxation (9 atoms, 36 k-points, 7 steps): 16 s on 16 vCPUs (Intel Xeon).", "r²SCAN+rVV10 single point with band energies, 2 runs (9 atoms, 36 k-points): 11 s (bands at 53 k-points) and 14 s (bands at 86 k-points) on 16 vCPUs (Intel Xeon).", "r²SCAN+rVV10 single point with band energies (9 atoms, 36 k-points, bands at 41 k-points): 29 s on 4 vCPUs (Intel Xeon).", "r²SCAN+rVV10+SOC single point with band energies, 2 runs (9 atoms, 24 k-points): 14 s (with a search for the band edges over many further k-points) and 15 s (bands at 14 k-points) on 16 vCPUs (Intel Xeon).", "Together these used 26 vCPU-minutes."]}}